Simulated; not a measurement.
{"property": "capture of carriers at a defect's level", "host": "α-Al₂O₃", "formula": "Al2O3", "space_group": "R-3c", "defect": "C on a site of O next to C on a site of O", "symbol": "C_O–C_O", "level": "(0/-1)", "series": ["Capture at the levels of C_O–C_O in α-Al₂O₃", "Capture at the (0/-1) level of C_O in α-Al₂O₃, alone and with a neighbouring defect"], "method": "Every value is calculated by DFT, and not measured, in our plane-wave PAW DFT code. Each is under its method's name: the screened hybrid HSE06; DD-r²SCAN, which is r²SCAN with a share of 1/ε∞ = 0.322 of unscreened exact exchange; the middle-range hybrid HISS; or plain r²SCAN, whose gap is too narrow. The cell has 190 sites, on r²SCAN's lattice, with one mean-value k-point and smooth cutoffs centred on 510 eV (HSE06 and HISS) and 540 eV (DD-r²SCAN and r²SCAN). Each charge's start came from a search of many sites, shapes and spins in r²SCAN and HSE06, on an earlier build. HSE06 relaxed those starts. To find two states that a downhill path joins, one charge's structure is then given the other charge and relaxed. Each method relaxed both states at those spins, and followed each along the line through the minima, with closed shells kept unpolarised. Lower electronic states were searched for at both minima's structures, and not at the other points. The points take a looser SCF tolerance than the default, which moved a test's energy by under 0.2 meV. Where the carrier leaves its orbital on the defect, the difference of the two curves is extended as a straight line. Levels have Kumagai and Oba's correction (Phys. Rev. B 89, 195205), and count from that method's own band edges. The ions beyond the cell are added, as a second vibration that a point charge displaces, to the relaxation energies, Huang–Rhys factors, light, barriers and cross-sections. Cross-sections follow Alkauskas, Yan and Van de Walle (Phys. Rev. B 90, 075202), on each method's anharmonic curves. All take HSE06's electron–phonon coupling with the bands within 26 meV of the edge, uncorrected for the cell's charge, and a point charge's Sommerfeld factor at HSE06's harmonic mean mass. That analysis is by our own code. There is no spin–orbit coupling, dispersion term, vibrational entropy or narrowing of the gap by vibrations.", "lab_check": {"result": "This kind missed most of the marks that were set before it was compared with measurements. Only its levels passed. The figures are HSE06's, mostly for Si, Ge and GaN, and no gate oxide or silicon nitride was checked.", "levels": "Passed in HSE06 and DD-r²SCAN, and missed in the other two. 55 of 57 were found, and missed by 0.13 eV on average (10% of the gap), and by up to 0.67. DD-r²SCAN's missed by 0.13, HISS's by 0.18 and r²SCAN's by 0.28. Differences within a host missed by 0.14 eV, which is 90% of their mean size, though those over 0.2 eV had the right sign in 93% of pairs. The only three in oxides (Ga₂O₃ and ZnO) were all about 0.4 eV too shallow (34 to 71% of their depth). HSE06's gaps of GaN and AlN are 8% too narrow, and the other hybrids' 5 to 16% too wide. Oxides' gaps may be further off.", "relaxation_energies": "Missed. 20 were too large by 0.17 eV on average (53% of the measured mean), as an offset and not a factor, and the other hybrids' were larger still. In GaN about 0.07 eV of that comes from how the measured ones are defined. Changes within a host were good to 28%, and those over 0.1 eV had the right sign in 96% of pairs. Ten phonon energies were 37% too low, largely as they leave out the ions beyond the cell.", "light": "Missed. All 16 energies were too low, by 0.45 eV on average (17%; DD-r²SCAN's missed by 12% and HISS's by 11%) and by up to 1.3 in ZnO, though changes over 0.2 eV within a host all had the right sign. Ten widths in GaN were within 11% on average, but their order was unreliable.", "cross_sections": "Missed badly. 30 of 44 got a value. The 16 that release under three times their relaxation energy were off by a median factor of 10, and by up to 10⁵. The other 14 were off by a median factor of about 6,000, and by up to 10¹⁰ or more, nearly all too low, as were all 7 at attractive centres.", "barriers": "Missed. The cross-sections' own had a value for only 11, which missed by 0.02 eV on average, or as much as their size. Of the 16 classical barriers on the curves, 8 were under 0.1 eV, and the rest were 0.12 to 2.3 eV. So a high barrier or a small cross-section here doesn't show that the real capture is slow."}, "known_error": "A random sample, of 69 levels of 25 defects, was repeated in HSE06 in a cell about twice as large, at one k-point. In gaps over 2 eV the levels moved by 0.3% of the gap on average, the relaxation energies by 1.5% of their mean and the barriers by 5% of theirs. In narrower gaps those were 1.3%, 7% and 27%, the last mostly in a few cases. Cross-sections typically moved under twofold, but at worst by over 10⁵ (in Ge). By the later, fuller set of those repeats, about one in nine distances between the minima, and one in seven Huang–Rhys factors, moved by 10% or more. Searching 26 crossings in all coordinates changed their barriers by about 20% of their mean, and lowered 5 by over 0.1 eV. In a small cell, VASP's HSE06 repeated 172 sums of the two relaxation energies to 0.3% of their mean in the wider gaps, and to 0.5% in the narrower. In one more it ended in another electronic state, and was 55% higher. A barrier that rests on an extended curve is rough. Searching 61 defects again, with three times the random moves, found a lower state at 7 of their 183 stable charges (4%).", "definitions": "Q is the mass-weighted distance along the straight line from the higher charge's minimum (x = 0) to the lower's (x = 1). A charge's relaxation energy is its energy at the other's structure above its own minimum. Its phonon energy is from the cell's curvature along Q about that minimum, and its Huang–Rhys factor counts the phonons in its relaxation. A barrier on the curves is the least classical energy at which the two states meet, with the carrier at its band's edge. Tunnelling or a crossing off the line can make a real activation energy far lower, and a repulsive centre's field adds to it. Marcus's is (released − λ)²/4λ, for the mean relaxation energy λ, where the two are within twofold. A capture is inverted if it releases more than the final charge's relaxation energy. Light's energies are vertical ones, between the level and that band's edge. They're given where they lie in the gap and both charges keep the carrier on the defect, and don't show that it glows. A width is at half height, for a Gaussian. It takes one vibration along the line for all those in the cell, and so is narrower than they would give wherever soft and stiff ones both take part. A cross-section is for direct capture by many phonons alone, into one final structure, and is the coefficient over √(3kT/m), with the density-of-states mass. It leaves out capture through excited or hydrogen-like states, other vibrations, Auger capture and light, so a real one can be far larger. The carrier is taken to be in its band, though many oxides trap holes by themselves. A host's atom between the sites, with an empty site beside it, has sometimes just swung aside by about 1 Å, with its bonds whole. A small v is a vacancy.", "band_gap_eV": {"HSE06": 8.11, "DD-r²SCAN": 10.15, "HISS": 9.45, "r²SCAN": 7.15}, "level_above_valence_band_eV": {"HSE06": 4.76, "DD-r²SCAN": 5.91, "HISS": 5.42, "r²SCAN": 4.05}, "distance_between_the_minima_u½Å": {"HSE06": 1.15, "DD-r²SCAN": 1.23, "HISS": 1.22, "r²SCAN": 1.17}, "longest_move_of_an_atom_Å": {"HSE06": 0.13, "DD-r²SCAN": 0.15, "HISS": 0.14, "r²SCAN": 0.13}, "part_of_each_relaxation_energy_from_ions_beyond_the_cell_eV": 0.39, "states": [{"charge": 0, "net_spin_μB": 2, "structure_in_HSE06": "One C lies 0.77 Å from a 4-fold site of O, with 1 C at 1.43 Å and 3 Al at 1.94 to 2.06 Å. One C lies 0.58 Å from a 4-fold site of O, with 1 C at 1.43 Å and 4 Al at 1.97 to 2.33 Å. Those two atoms are 1.43 Å apart.", "relaxation_energy_eV": {"HSE06": 1.38, "DD-r²SCAN": 1.49, "HISS": 1.48, "r²SCAN": 1.37}, "phonon_energy_meV": {"HSE06": 82, "DD-r²SCAN": 82, "HISS": 82, "r²SCAN": 82}, "Huang_Rhys_factor": {"HSE06": 16.0, "DD-r²SCAN": 17.0, "HISS": 17.0, "r²SCAN": 16.0}}, {"charge": -1, "net_spin_μB": 1, "structure_in_HSE06": "One C lies 0.72 Å from a 4-fold site of O, with 1 C at 1.59 Å, 3 Al at 1.94 to 1.99 Å and 1 O at 2.52 Å. One C lies 0.46 Å from a 4-fold site of O, with 1 C at 1.59 Å and 4 Al at 1.93 to 2.13 Å. Those two atoms are 1.59 Å apart.", "relaxation_energy_eV": {"HSE06": 1.33, "DD-r²SCAN": 1.42, "HISS": 1.42, "r²SCAN": 1.33}, "phonon_energy_meV": {"HSE06": 75, "DD-r²SCAN": 74, "HISS": 75, "r²SCAN": 74}, "Huang_Rhys_factor": {"HSE06": 16.0, "DD-r²SCAN": 17.0, "HISS": 17.0, "r²SCAN": 16.0}}], "electron_capture": {"reaction": "C_O–C_O(0) + e⁻ → C_O–C_O(-1)", "centre": "neutral", "energy_released_eV": {"HSE06": 3.35, "DD-r²SCAN": 4.24, "HISS": 4.02, "r²SCAN": 3.1}, "barrier_rests_on_an_extended_curve_in": "DD-r²SCAN and HISS", "Marcus's_barrier_eV": {"HSE06": 0.74, "DD-r²SCAN": 1.33, "HISS": 1.14, "r²SCAN": 0.57}, "emitted_light_eV": {"HSE06": 2.02, "DD-r²SCAN": 2.82, "HISS": 2.6, "r²SCAN": 1.78}, "its_width_at_0_K_eV": {"HSE06": 0.79, "DD-r²SCAN": 0.8, "HISS": 0.81, "r²SCAN": 0.78}, "absorbed_light_that_frees_the_carrier_eV": {"HSE06": 4.73, "DD-r²SCAN": 5.73, "HISS": 5.51, "r²SCAN": 4.47}, "doubts_on_the_cross_section": "With the coupling at C_O–C_O(0) instead, HSE06 gives 4.9e-23 cm².", "direct_multiphonon_cross_section_at_300_K_cm²": {"HSE06": 1.4e-21, "DD-r²SCAN": "under 1e-24", "HISS": 2.5e-24, "r²SCAN": 1.4e-20}, "in_HSE06": {"coupling_eV_per_u½Å": 0.012, "coupling_taken_at": "C_O–C_O(-1)", "Sommerfeld_factor_at_300_K": 1.0, "coefficient_at_300_K_cm³_per_s": 2.6e-14, "cross_section_cm²": {"150 K": 1.3e-21, "450 K": 2.6e-21}, "its_activation_energy_near_300_K_eV": 0.02}}, "hole_capture": {"reaction": "C_O–C_O(-1) + h⁺ → C_O–C_O(0)", "centre": "attractive", "energy_released_eV": {"HSE06": 4.76, "DD-r²SCAN": 5.91, "HISS": 5.42, "r²SCAN": 4.05}, "barrier_on_the_curves_eV": {"DD-r²SCAN": "over 2.5", "HISS": "over 2.5"}, "Marcus's_barrier_eV": {"HSE06": 2.15, "DD-r²SCAN": "over 2.5", "HISS": "over 2.5", "r²SCAN": 1.35}, "emitted_light_eV": {"HSE06": 3.39, "DD-r²SCAN": 4.42, "HISS": 3.94, "r²SCAN": 2.68}, "its_width_at_0_K_eV": {"HSE06": 0.81, "DD-r²SCAN": 0.83, "HISS": 0.83, "r²SCAN": 0.8}, "absorbed_light_that_frees_the_carrier_eV": {"HSE06": 6.09, "DD-r²SCAN": 7.33, "HISS": 6.84, "r²SCAN": 5.37}, "doubts_on_the_cross_section": "In HSE06 the capture releases over three times its relaxation energy, where one vibration gives far too little, and other routes usually take over. An attractive centre often captures much faster through its hydrogen-like states.", "direct_multiphonon_cross_section_at_300_K_cm²": {"HSE06": "under 1e-24", "DD-r²SCAN": "under 1e-24", "HISS": "under 1e-24", "r²SCAN": 3.7e-23}, "in_HSE06": {"coupling_eV_per_u½Å": 0.013, "coupling_taken_at": "C_O–C_O(0)", "Sommerfeld_factor_at_300_K": 15.0}}, "agreement_between_methods": {"the_level_lies": {"in the gap's upper half": "HSE06, DD-r²SCAN, HISS and r²SCAN"}, "the_lower_barrier_on_the_curves_is": {"the electron's": "HSE06, DD-r²SCAN, HISS and r²SCAN"}, "the_electron's_capture_is": {"inverted": "HSE06, DD-r²SCAN, HISS and r²SCAN"}, "the_hole's_capture_is": {"inverted": "HSE06, DD-r²SCAN, HISS and r²SCAN"}, "range_of_λ_among_the_hybrids_as_percent_of_its_mean": 7}, "atoms_in_HSE06": {"orbital_that_takes_the_carrier": "By Löwdin's projections at x = 0.5 and one k-point, which can make like atoms differ, it has 34% on C2 (mostly p), 28% on C1 (mostly p), 7% on Al4 (mostly p), 5% on Al5 (mostly p) and 5% on Al3 (mostly p), and 0% on the half of the atoms that is furthest from the defect.", "bonds_and_near_distances_that_change_most_Å_from_0_to_-1": ["Al6–C2 2.329 → 2.133", "C1–C2 1.427 → 1.592", "Al4–C2 2.051 → 1.964", "Al5–C1 2.060 → 1.985", "Al6–O2 1.861 → 1.935", "O1–Al4 1.941 → 2.000"], "columns": "atom | place at x = 0, in Å from the defect's middle | move to x = 1, in Å | moments at x = 0 and 1, in μB | Bader charges likewise", "nearest_atoms": ["C1 | 0.18 0.40 0.56 | 0.03 0.06 0.03 | 0.59 0.42 | -1.53 -1.78", "C2 | -0.18 -0.40 -0.56 | 0.04 -0.08 -0.09 | 0.51 0.16 | -1.63 -2.08", "Al1 | 1.42 -1.07 0.40 | -0.02 0.01 -0.03 | 0.14 0.11 | 2.53 2.53", "Al2 | -1.14 0.70 -1.86 | 0.03 -0.03 0.04 | 0.09 0.05 | 2.55 2.55", "Al3 | -1.20 0.55 1.98 | 0.02 -0.02 -0.03 | 0.09 0.03 | 2.55 2.54", "Al4 | -1.14 -2.15 -0.09 | 0.01 0.06 -0.03 | 0.09 0.02 | 2.55 2.53", "Al5 | 1.30 1.91 -0.28 | 0.00 -0.04 0.01 | 0.09 0.03 | 2.56 2.55", "Al6 | 1.34 -0.67 -2.31 | -0.06 0.04 0.07 | 0.07 0.01 | 2.57 2.55", "O2 | 2.96 -0.66 -3.21 | -0.01 0.01 0.01 | 0.00 0.00 | -1.72 -1.72"]}, "curves_in_HSE06": {"columns": "x | Q in u½Å | the cell's energy in eV above its own minimum, of C_O–C_O(0) | of C_O–C_O(-1). Brackets mark a point that the curve leaves out, as one charge's electrons are changing their state there or before it, and a dash one that wasn't obtained.", "points": ["-1.43 | -1.65 | 2.624 | –", "-1.08 | -1.24 | 1.420 | (4.282)", "-0.73 | -0.84 | 0.617 | 2.887", "-0.37 | -0.42 | 0.151 | 1.776", "0.00 | 0.00 | 0.000 | 0.933", "0.25 | 0.29 | 0.065 | 0.519", "0.50 | 0.58 | 0.256 | 0.229", "0.75 | 0.86 | 0.563 | 0.057", "1.00 | 1.15 | 0.981 | 0.000", "1.39 | 1.60 | 1.849 | 0.138", "1.82 | 2.09 | 3.074 | 0.600", "2.25 | 2.59 | 4.598 | 1.405", "2.69 | 3.10 | 6.463 | 2.609"]}, "host_crystal": {"primitive_cell_Å": ["-4.7596 0.0000 0.0000", "2.3798 -4.1219 0.0000", "-2.3798 1.3740 4.3321"], "supercell_matrix": [[-2, -3, -1], [0, 2, -1], [3, 0, -1]], "nearest_image_Å": 12.7, "means_over_directions_in_r²SCAN": {"optical_permittivity": 3.1, "static_permittivity": 10.1, "mean_longitudinal_optical_phonon_meV": 108}, "masses_of_one_band_and_valley_in_HSE06": {"electron": {"density_of_states": 0.38, "harmonic_mean": 0.38}, "hole": {"density_of_states": 2.1, "harmonic_mean": 0.9}}}, "run_times": ["HSE06 relaxation and search for lower electronic states in our DFT code, 3 runs (190 atoms): 24 to 33 s each on one H100.", "HSE06 in our DFT code: both charges' relaxations, the points of both curves, and the searches for lower electronic states (190 atoms): 174 s on one H100.", "HSE06 relaxation of the perfect supercell, and band edges in the primitive cell, in our DFT code (190 atoms): 22 s on one H200.", "HSE06 electron–phonon couplings with the band edges in our DFT code (190 atoms): 150 s on one H100.", "DD-r²SCAN in our DFT code: both charges' relaxations, the points of both curves, and the searches for lower electronic states (190 atoms): 275 s on one H100.", "DD-r²SCAN relaxation of the perfect supercell, and band edges in the primitive cell, in our DFT code (190 atoms): 14 s on one H200.", "HISS in our DFT code: both charges' relaxations, the points of both curves, and the searches for lower electronic states (190 atoms): 234 s on one H100.", "HISS relaxation of the perfect supercell, and band edges in the primitive cell, in our DFT code (190 atoms): 28 s on one H200.", "r²SCAN in our DFT code: both charges' relaxations, the points of both curves, and the searches for lower electronic states (190 atoms): 719 s on 32 vCPUs (Intel Xeon 6975P-C).", "r²SCAN relaxation of the perfect supercell, and band edges in the primitive cell, in our DFT code (190 atoms): 12 s on 32 vCPUs (AMD EPYC)."]}